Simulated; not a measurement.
{"material": "TiSi on CdZnTe₂(001)", "family": "semiconductors under one contact", "design": {"semiconductor": "CdZnTe2", "face": "(001)", "contact": "TiSi"}, "name": "TiSi on CdZnTe₂(001)", "semiconductor": "CdZnTe2", "semiconductor_face": "(001)", "contact": "TiSi", "contact_structure": "FeB type", "contact_space_group": "Pnma", "spin": "none, so any magnetic order is left out", "terminating_element": null, "segregated_element": null, "method": "Periodic cells of alternating semiconductor and contact, each with two interfaces and its own orientation of the contact, which takes the strain. The learned potential PET-MAD chose each cell's endings and arrangement. Our DFT code then relaxed all but the semiconductor's middle in r²SCAN (PAW, 480 eV). A barrier joins r²SCAN's Fermi level to the bulk's HSE06 band edges through the electrostatic potential in that middle, with spin–orbit coupling in the valence edge. It and the interface energy are means of the cell's two interfaces. The interface energy is against the bulk semiconductor and the strained contact, whose strain energy is the learned potential's, at the chemical potentials given, which are in the middle of any range that is left free, and against the pure element for any added atoms. That with no reservoir has each cell at the potentials that favour it least, of those that the two crystals allow with the difference between the two mixed elements held as given. A relaxation has settled once its forces are under 0.12 eV/Å and the next step promises under 0.03 eV, or once they are under 0.35 eV/Å and two steps have gained under 0.03 eV.", "check_against_measurements": {"summary": "The calculated electron barriers were compared with 84 published values, for cleanly laid metals and a few silicides on 16 semiconductors, and their difference between two semiconductors under one contact was 0.42 eV off (root mean square), or 0.38 eV without two partly finished cases. Diamond, SiC, GaN and ZnO were then set aside, as their barriers had been 0.6 to 1.2 eV off in separate checks of changing the contact, and on the other eleven it was 0.30 eV off, against 0.58 eV for predicting none, with barriers that were 0.16 eV too low on average, and nearly 0.4 eV on ZnS, ZnTe and CdTe. The difference between two contacts on one III–V crystal was worse than predicting none, and so was that between two nitrides or other such compounds on Si or Ge. On Ge, counting a later comparison, six of the seven contacts that were calculated under 0.35 eV measure 0.49 to 0.60. The ordered alloys, InAs, GaSb, AlSb, AlP, BP, BAs, BeTe, CdSe, the polar faces of CdS, compound contacts on any of these but Si and Ge, hole barriers, interface energies and the effect of changing the face are unchecked.", "properties": {"electron barrier": {"bar": "missed, with an error in a change of 0.42 eV, against a bar of 0.40 and 1.50 for predicting no change, once two partly finished cases are counted", "least_change_taken_as_resolved": "0.45 eV"}}, "failed": {"a barrier's change between two contacts on one III–V crystal": "an error in a change of 0.22 eV, against a bar of 0.40 and 0.17 for predicting no change", "a barrier's change between two nitrides or other such compounds on Si or Ge": "an error in a change of 0.36 eV, against a bar of 0.40 and 0.26 for predicting no change"}}, "notes": ["with one cell, the barrier is that of the arrangement found, and another search could give a different one", "every interface is clean and at 0 K; the search lets the outer 3 to 4 Å of each crystal mix, which for a reactive metal can take up most or all of the contact, as that may be only 11 Å thick", "the search is short and can miss the lowest arrangement, and the barriers have no image lowering or band bending", "the k-mesh is shifted to leave out the zone's centre, so states at a band's very edge aren't sampled; a negative barrier means that the Fermi level lies in the band, and its size is rough", "VASP supplied the band edges' small steps from the k-mesh to the true extrema, and the spin–orbit shift", "the two mixed elements' chemical potentials differ as the energies of formation of CdTe and ZnTe do, or as nearly as the contact allows", "CdZnTe₂ is an ordered crystal, which stands for the alloy with equal parts", "a parent compound's calculated gap is 0.2 to 0.4 eV too narrow, so this crystal's is probably narrower than the real alloy's"], "caution": "Some of these results are doubtful; see the notes after them.", "electron_barrier_eV": 0.81, "hole_barrier_eV": 0.67, "hse06_band_gap_eV": 1.48, "interface_energy_J_per_m2": 0.77, "interface_energy_with_no_reservoir_J_per_m2": 1.75, "values_are": "means over the cells", "cells_without_a_result": 0, "barrier_standard_error_eV": 1.05, "barrier_standard_error_is": "from the difference between a cell's two interfaces", "chemical_potentials_against_the_elements_eV": {"Cd": -0.56, "Zn": -0.56, "Te": -0.56, "Ti": -0.8, "Si": -0.8}, "cells": [{"contact_face": "(011)", "contact_strains_percent": [2.4, -2.9], "area_angstrom2": 39.9, "formula": "Cd7Si16Te18Ti20Zn8", "electron_barrier_eV": 0.81, "hole_barrier_eV": 0.67, "interface_energy_J_per_m2": 0.77, "rough_electron_barriers_at_the_semiconductors_upper_and_lower_faces_from_the_field_in_its_middle_eV": [-0.24, 1.86], "depth_of_the_deepest_atom_whose_bonding_differs_from_the_bulks_angstrom": 3.4, "k_mesh": [4, 4, 1], "largest_force_eV_per_angstrom": 0.1, "relaxation_settled": true, "thickest_mixed_layer_angstrom": 0.0, "contact_atoms": 36, "contact_atoms_over_3.6_angstrom_from_the_semiconductors": 28, "structure_from_the_learned_potential": {"lattice_angstrom": [[4.468, 4.468, 0.0], [-4.468, 4.468, 0.0], [0.877, 0.826, 40.989]], "species": ["Ti", "Ti", "Si", "Si", "Si", "Si", "Ti", "Ti", "Ti", "Ti", "Te", "Te", "Cd", "Te", "Te", "Zn", "Zn", "Te", "Te", "Cd", "Cd", "Te", "Te", "Zn", "Zn", "Te", "Te", "Cd", "Cd", "Te", "Te", "Zn", "Zn", "Te", "Te", "Cd", "Cd", "Te", "Te", "Zn", "Zn", "Te", "Te", "Ti", "Ti", "Ti", "Ti", "Si", "Si", "Si", "Si", "Ti", "Ti", "Ti", "Ti", "Si", "Si", "Si", "Si", "Ti", "Ti", "Ti", "Ti", "Si", "Si", "Si", "Si", "Ti", "Ti"], "cartesian_positions_angstrom": [[-3.391, 4.921, -16.95], [2.633, 3.364, -16.948], [3.11, 5.791, -16.195], [-0.966, 5.406, -16.196], [0.57, 2.566, -15.473], [0.283, 7.323, -15.473], [-1.81, 3.418, -14.855], [1.12, 4.938, -14.846], [-0.15, 0.431, -14.17], [-1.856, 6.605, -14.162], [-2.424, 4.561, -12.447], [2.31, 4.374, -12.44], [-2.233, 6.701, -10.124], [0.326, 6.69, -9.339], [-0.33, 2.234, -9.345], [-0.0, -0.005, -7.885], [-0.0, 4.458, -7.879], [2.234, 4.468, -6.376], [-2.234, 4.468, -6.376], [2.234, 2.234, -4.653], [2.234, 6.702, -4.653], [0.0, 6.702, -2.929], [0.0, 2.234, -2.929], [0.0, 0.0, -1.464], [0.0, 4.468, -1.464], [2.234, 4.468, 0.0], [-2.234, 4.468, 0.0], [2.234, 2.234, 1.724], [2.234, 6.702, 1.724], [0.0, 6.702, 3.447], [0.0, 2.234, 3.447], [0.0, 0.0, 4.912], [0.0, 4.468, 4.912], [2.234, 4.468, 6.376], [-2.234, 4.468, 6.376], [2.232, 2.235, 8.057], [2.24, 6.703, 8.073], [-0.013, 6.649, 9.819], [0.013, 2.223, 9.825], [0.012, 8.888, 11.186], [0.012, 4.433, 11.296], [2.252, 4.726, 12.772], [-2.231, 4.447, 12.789], [0.148, 4.012, 14.568], [1.797, 6.85, 14.603], [3.252, 3.974, 15.294], [-2.705, 5.511, 15.311], [-0.327, 6.059, 15.853], [-0.625, 1.89, 15.858], [1.276, 3.134, 16.612], [0.88, 7.996, 16.614], [-1.148, 4.001, 17.344], [1.774, 5.565, 17.354], [-1.166, 7.088, 18.105], [0.384, 1.075, 18.118], [1.26, 7.551, 18.918], [0.839, 3.505, 18.919], [-2.005, 5.09, 19.539], [2.852, 4.695, 19.541], [0.408, 5.57, 20.345], [-1.139, 2.645, 20.346], [-4.074, 4.177, 21.054], [1.937, 2.628, 21.052], [-1.658, 4.658, 21.858], [2.417, 5.046, 21.859], [-0.46, 6.668, 22.481], [-0.04, 1.778, 22.483], [-2.499, 2.654, 23.281], [0.415, 4.206, 23.284]]}, "structure_relaxed_in_r2scan": {"lattice_angstrom": [[4.468, 4.468, 0.0], [-4.468, 4.468, 0.0], [0.894, 0.844, 40.995]], "species": ["Ti", "Ti", "Si", "Si", "Si", "Si", "Ti", "Ti", "Ti", "Ti", "Te", "Te", "Cd", "Te", "Te", "Zn", "Zn", "Te", "Te", "Cd", "Cd", "Te", "Te", "Zn", "Zn", "Te", "Te", "Cd", "Cd", "Te", "Te", "Zn", "Zn", "Te", "Te", "Cd", "Cd", "Te", "Te", "Zn", "Zn", "Te", "Te", "Ti", "Ti", "Ti", "Ti", "Si", "Si", "Si", "Si", "Ti", "Ti", "Ti", "Ti", "Si", "Si", "Si", "Si", "Ti", "Ti", "Ti", "Ti", "Si", "Si", "Si", "Si", "Ti", "Ti"], "cartesian_positions_angstrom": [[-3.395, 4.894, -16.944], [2.608, 3.362, -16.941], [3.094, 5.774, -16.202], [-0.98, 5.388, -16.207], [0.545, 2.552, -15.515], [0.267, 7.297, -15.509], [-1.845, 3.433, -14.855], [1.136, 4.902, -14.846], [-0.12, 0.404, -14.186], [-1.885, 6.629, -14.183], [-2.387, 4.592, -12.457], [2.338, 4.392, -12.454], [-2.229, 6.716, -10.094], [0.323, 6.702, -9.337], [-0.314, 2.243, -9.338], [0.001, 0.004, -7.877], [-0.0, 4.47, -7.871], [2.234, 4.468, -6.376], [-2.234, 4.468, -6.376], [2.234, 2.234, -4.653], [2.234, 6.702, -4.653], [0.0, 6.702, -2.929], [0.0, 2.234, -2.929], [0.0, 0.0, -1.464], [0.0, 4.468, -1.464], [2.234, 4.468, 0.0], [-2.234, 4.468, 0.0], [2.234, 2.234, 1.724], [2.234, 6.702, 1.724], [0.0, 6.702, 3.447], [0.0, 2.234, 3.447], [0.0, 0.0, 4.912], [0.0, 4.468, 4.912], [2.234, 4.468, 6.376], [-2.234, 4.468, 6.376], [2.221, 2.234, 8.062], [2.223, 6.702, 8.079], [-0.026, 6.622, 9.826], [-0.001, 2.224, 9.83], [-0.003, 8.876, 11.156], [-0.017, 4.411, 11.327], [2.242, 4.69, 12.772], [-2.278, 4.432, 12.791], [0.123, 4.008, 14.566], [1.804, 6.834, 14.603], [3.234, 3.999, 15.294], [-2.681, 5.494, 15.316], [-0.315, 6.07, 15.87], [-0.609, 1.903, 15.882], [1.287, 3.144, 16.607], [0.886, 8.003, 16.612], [-1.151, 4.024, 17.335], [1.796, 5.568, 17.34], [-1.158, 7.094, 18.108], [0.393, 1.088, 18.12], [1.271, 7.55, 18.91], [0.845, 3.517, 18.908], [-1.988, 5.1, 19.533], [2.862, 4.714, 19.536], [0.41, 5.593, 20.349], [-1.112, 2.646, 20.345], [-4.057, 4.17, 21.05], [1.931, 2.649, 21.046], [-1.66, 4.667, 21.851], [2.43, 5.045, 21.853], [-0.457, 6.682, 22.484], [-0.025, 1.783, 22.485], [-2.495, 2.665, 23.265], [0.426, 4.21, 23.265]]}}], "notes_on_the_results": {"notes": ["in cell 1 the two interfaces together are rich in the semiconductor's anions, as the search could choose among a face's endings and add atoms; a real contact with fewer to draw on could have another barrier", "at electron barriers under 0.16 eV the Fermi level is inside r²SCAN's own conduction band, whose electrons may hold the barrier up", "at hole barriers under −0.02 eV the Fermi level is inside r²SCAN's own valence band, whose holes may hold the barrier up", "the search could add or remove atoms at the chemical potentials given, as if from a reservoir, and the interface energy includes what that gained; had the two crystals been their only source, with pure elements left over or the alloy's proportions shifted, the same cells would give 1.75 J/m², or less if those elements reacted in turn", "along (001) this ordered alloy is a stack of pure planes, and the search tried only three of each face's four endings, so which parent compound's layer meets the contact, and a surplus of up to a plane, may come from that limit or from only a slight preference"]}, "run_times": ["structure search with the learned potential PET-MAD (69 atoms): 539 s on 16 vCPUs (AMD EPYC).", "r²SCAN relaxation in our DFT code (69 atoms): 63 s on 16 vCPUs (Intel Xeon).", "r²SCAN single point in our DFT code (69 atoms): 218 s on 16 vCPUs (Intel Xeon)."]}